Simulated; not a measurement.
{"material": "amorphous Al₃₇Ca₃₂B₃₁ oxynitride with 7% N", "family": "silicate glasses and oxynitrides", "design": {"base": "Al", "second": "B", "second_percent": 31, "third": "Ca", "third_percent": 32, "fourth": null, "fourth_percent": 0, "nitrogen": 7}, "nominal_atomic_percent": {"Al": 16.12, "B": 13.51, "Ca": 13.95, "N": 3.95, "O": 52.47}, "method": "One cell of this glass, which learned potentials quenched from the melt and DFT then relaxed. One cell's values scatter about the glass's. Springs kept the hot anions from pairing. So fast a quench leaves more disorder than a real glass has, and the composition may really crystallise or unmix. VASP then calculated the cells in r²SCAN+rVV10 at one k-point, without spin. A cell counts as relaxed if no force is over 0.15 eV/Å. A learned potential proposes how the ions follow a strain or a field, and directions in which it slides are pinned. That can leave one cell's modulus a fifth too high. The moduli are Voigt's averages, an upper bound. Neighbours are counted within 1.32 times the cation's usual distance to its three nearest anions, and their means are over the cations. The mean bond length averages each kind of bond's median. The formation energy is from the elements' crystals and molecules, whose runs had their own cutoff and k-meshes, with no correction. The electrons' responses are plain r²SCAN's. The spectrum is of independent electrons on a finer mesh, with the empty bands raised by HSE06's shift. Tauc's line is fitted where α is 30,000 to 200,000 per cm, and no gap is given where it ends well below the cells' lowest transitions. The index is at 633 nm, from ε∞ in a finite field, with that spectrum's dispersion.", "check_against_measurements": {"summary": "Against measurements on dense films and bulk glasses of oxides and oxynitrides, this method's mean error, and its root-mean-square error in a change, were: density 1% low and 5% (45 cases); Young's modulus 18% low and 21% (29 cases); index 1% high and 3% (34 cases); dielectric constant κ 3% low and 37% (76 cases); Tauc gap 13% low and 23% (31 cases, and 1 with no value). Over amorphous materials of all sorts, they were 1% high and 2% for 50 bond lengths, and 1% high and 13% for 53 coordination numbers. No formation energy or thermal conductivity was compared.", "properties": {"density": {"bar": "met", "least_change_taken_as_resolved": "12%"}, "Young's modulus": {"bar": "missed, with an error in a change of 21% (23% among films), against a bar of 11% and 64% for predicting no change", "least_change_taken_as_resolved": "26%"}, "refractive index": {"bar": "missed, with an error in a change of 4.1% among films, against a bar of 3.5% and 19% for predicting no change", "least_change_taken_as_resolved": "7%"}, "dielectric constant κ": {"bar": "missed, with an error in a change of 37% (45% among films), against a bar of 15% and 90% for predicting no change", "least_change_taken_as_resolved": "57%"}, "Tauc gap": {"bar": "missed, with an error in a change of 23%, against a bar of 9% and 39% for predicting no change", "least_change_taken_as_resolved": "26%"}, "mean bond length": {"bar": "missed, with an error in a change of 2.7% among films, against a bar of 2% and 22% for predicting no change", "least_change_taken_as_resolved": "4%"}, "mean coordination number": {"bar": "missed, with an error in a change of 13% (15% among films), against a bar of 10% and 69% for predicting no change", "least_change_taken_as_resolved": "17%"}}}, "atoms_in_the_cell": {"Al": 16, "B": 14, "Ca": 14, "N": 4, "O": 53}, "density_g_per_cm3": 2.676, "youngs_modulus_gpa": 72.282, "mean_coordination": 4.341, "mean_bond_length_angstrom": 1.952, "formation_energy_ev_per_atom": -2.913, "static_dielectric_constant": 8.707, "refractive_index": 1.663, "tauc_gap_ev": 5.495, "bulk_modulus_gpa": 48.313, "shear_modulus_gpa": 28.898, "electronic_dielectric_constant": 2.712, "hse06_gap_between_levels_at_gamma_ev": 4.428, "failures": [], "structure_from_the_learned_potential": {"cubic_cell_side_angstrom": 10.86, "positions_angstrom": {"Al": [[10.45, 0.783, 0.436], [2.42, 10.025, 10.126], [5.241, 5.613, 3.688], [9.826, 3.039, 8.803], [0.363, 7.918, 10.327], [6.197, 2.555, 3.544], [0.785, 8.6, 3.939], [7.41, 7.454, 5.198], [3.429, 6.379, 6.118], [4.647, 4.738, 8.152], [5.175, 4.089, 1.064], [4.823, 9.624, 0.636], [4.143, 0.395, 3.258], [4.594, 0.264, 8.071], [6.534, 2.998, 8.632], [9.755, 9.005, 6.115]], "B": [[2.359, 3.982, 1.391], [6.378, 5.69, 10.259], [6.84, 1.818, 0.956], [6.206, 0.427, 9.921], [0.082, 2.918, 1.921], [3.354, 8.905, 4.611], [10.538, 9.363, 1.654], [7.178, 9.952, 5.28], [8.523, 6.719, 0.026], [9.978, 6.608, 4.632], [0.344, 2.498, 6.274], [4.96, 10.684, 5.888], [2.473, 0.492, 1.261], [5.545, 7.019, 1.371]], "Ca": [[1.132, 4.821, 4.366], [9.114, 6.467, 8.215], [8.303, 4.634, 3.056], [1.596, 8.567, 7.284], [10.743, 5.23, 0.617], [1.362, 5.059, 8.386], [7.433, 4.642, 6.159], [2.826, 2.226, 9.904], [8.038, 1.446, 6.239], [7.356, 9.951, 2.233], [2.614, 7.127, 1.449], [3.723, 2.931, 5.853], [5.868, 8.075, 8.214], [0.461, 0.806, 4.081]], "N": [[5.612, 5.834, 0.541], [8.317, 10.046, 6.068], [5.84, 1.349, 8.925], [3.519, 3.553, 0.779]], "O": [[4.382, 6.368, 7.624], [7.407, 3.046, 4.669], [6.428, 2.973, 0.378], [6.051, 4.702, 9.317], [6.832, 8.902, 4.409], [9.513, 7.439, 10.27], [1.351, 0.298, 0.418], [1.426, 2.755, 5.419], [0.48, 8.348, 1.208], [5.627, 10.015, 9.871], [9.614, 5.363, 4.975], [10.323, 8.028, 7.418], [6.234, 0.158, 5.242], [6.821, 6.04, 4.341], [10.031, 1.775, 9.979], [10.102, 4.682, 9.346], [9.673, 10.095, 0.866], [3.993, 10.142, 4.7], [10.399, 3.938, 2.604], [5.184, 10.369, 2.203], [2.503, 8.654, 3.548], [6.034, 8.241, 1.002], [4.039, 5.247, 4.912], [5.144, 9.761, 7.006], [5.776, 4.159, 2.771], [1.14, 3.175, 1.011], [2.052, 5.045, 2.205], [4.616, 1.945, 3.865], [4.777, 6.861, 2.53], [0.509, 9.496, 5.432], [8.617, 6.081, 1.188], [5.653, 3.658, 7.163], [2.464, 0.609, 2.607], [3.221, 3.806, 8.349], [0.275, 3.037, 7.549], [6.991, 0.648, 0.206], [3.382, 8.771, 0.108], [7.445, 6.518, 9.933], [10.612, 9.669, 2.986], [3.47, 8.065, 5.653], [0.285, 6.914, 3.958], [3.009, 0.081, 8.756], [1.085, 9.165, 9.396], [1.768, 6.066, 6.452], [7.105, 1.674, 2.286], [1.332, 6.469, 10.304], [10.205, 1.711, 5.796], [8.193, 3.057, 8.03], [9.169, 7.705, 4.888], [3.582, 0.397, 0.461], [4.293, 0.943, 6.45], [7.303, 6.931, 6.867], [10.472, 1.638, 2.008]]}}, "structure_relaxed_by_dft": {"cubic_cell_side_angstrom": 10.832, "positions_angstrom": {"Al": [[10.394, 0.762, 0.419], [2.424, 10.027, 10.093], [5.228, 5.584, 3.683], [9.809, 3.051, 8.793], [0.381, 7.912, 10.286], [6.169, 2.533, 3.553], [0.784, 8.574, 3.917], [7.388, 7.43, 5.183], [3.414, 6.359, 6.101], [4.634, 4.724, 8.13], [5.171, 4.074, 1.049], [4.816, 9.618, 0.625], [4.107, 0.406, 3.25], [4.612, 0.27, 8.05], [6.546, 3.016, 8.626], [9.734, 8.976, 6.114]], "B": [[2.358, 3.978, 1.365], [6.365, 5.687, 10.241], [6.836, 1.804, 0.948], [6.248, 0.416, 9.863], [0.07, 2.905, 1.892], [3.348, 8.877, 4.583], [10.501, 9.325, 1.648], [7.158, 9.929, 5.259], [8.508, 6.704, 0.037], [9.961, 6.578, 4.636], [0.331, 2.487, 6.281], [4.932, 10.656, 5.856], [2.44, 0.5, 1.262], [5.546, 7.011, 1.383]], "Ca": [[1.129, 4.793, 4.343], [9.095, 6.427, 8.199], [8.279, 4.604, 3.054], [1.595, 8.531, 7.261], [10.733, 5.258, 0.646], [1.37, 5.062, 8.376], [7.434, 4.621, 6.145], [2.713, 2.242, 9.871], [7.977, 1.427, 6.292], [7.318, 9.915, 2.248], [2.635, 7.101, 1.421], [3.695, 2.927, 5.854], [5.868, 8.054, 8.183], [0.413, 0.811, 4.101]], "N": [[5.601, 5.829, 0.55], [8.292, 10.013, 6.052], [5.945, 1.322, 8.836], [3.509, 3.559, 0.743]], "O": [[4.354, 6.358, 7.614], [7.383, 3.022, 4.671], [6.433, 2.962, 0.359], [6.023, 4.693, 9.308], [6.806, 8.872, 4.386], [9.515, 7.403, 10.253], [1.323, 0.296, 0.409], [1.4, 2.738, 5.403], [0.49, 8.317, 1.208], [5.609, 9.999, 9.826], [9.601, 5.327, 4.979], [10.302, 7.993, 7.417], [6.216, 0.17, 5.209], [6.809, 6.01, 4.331], [9.977, 1.762, 9.939], [10.108, 4.674, 9.369], [9.635, 10.043, 0.847], [3.977, 10.12, 4.685], [10.372, 3.921, 2.598], [5.155, 10.361, 2.195], [2.5, 8.628, 3.517], [6.03, 8.238, 1.013], [4.024, 5.219, 4.904], [5.129, 9.728, 6.976], [5.761, 4.136, 2.76], [1.122, 3.165, 0.976], [2.037, 5.036, 2.188], [4.573, 1.956, 3.859], [4.775, 6.848, 2.543], [0.512, 9.463, 5.418], [8.593, 6.064, 1.206], [5.648, 3.648, 7.149], [2.425, 0.603, 2.611], [3.207, 3.783, 8.306], [0.295, 3.033, 7.558], [7.002, 0.631, 0.204], [3.379, 8.757, 0.089], [7.437, 6.506, 9.91], [10.562, 9.639, 2.98], [3.461, 8.034, 5.624], [0.291, 6.884, 3.945], [3.022, 0.13, 8.741], [1.095, 9.164, 9.359], [1.75, 6.053, 6.431], [7.074, 1.66, 2.287], [1.357, 6.465, 10.264], [10.148, 1.703, 5.827], [8.196, 3.137, 8.006], [9.149, 7.674, 4.893], [3.552, 0.408, 0.461], [4.275, 0.947, 6.431], [7.29, 6.908, 6.854], [10.424, 1.624, 1.988]]}}, "run_times": ["melt and quench on the learned potential PET-MAD-S 1.6 (with VASP's single points, to correct its pressure), 6 runs (101 atoms): 6,903 to 7,163 s each on 4 vCPUs (AMD EPYC).", "r²SCAN+rVV10 relaxation in VASP, 6 runs (101 atoms): 232 to 1,323 s each on 16 vCPUs (AMD EPYC).", "r²SCAN response to a field in VASP, 4 runs (101 atoms): 844 to 3,152 s each on 16 vCPUs (AMD EPYC, Intel Xeon).", "r²SCAN+rVV10 force constants in VASP, 4 runs (101 atoms): 573 to 686 s each on 16 vCPUs (AMD EPYC).", "r²SCAN+rVV10 elastic constants in VASP, 6 runs (101 atoms): 459 to 1,185 s each on 16 vCPUs (AMD EPYC, Intel Xeon).", "HSE06 levels in VASP, 4 runs (101 atoms): 114 to 214 s each on 16 vCPUs (AMD EPYC, Intel Xeon).", "r²SCAN optical spectrum in VASP, 4 runs (101 atoms): 539 to 827 s each on 16 vCPUs (AMD EPYC, Intel Xeon)."]}